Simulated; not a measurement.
{"material": "amorphous SiO₂/largely crystalline HfO₂ with an oxide layer of 75% Nb and 25% Lu", "family": "dipole layers between amorphous silica and largely crystalline hafnia", "design": {"dopant": "Lu", "codopant": "Nb", "share": 75}, "added_cations_1e14_per_cm2": {"Lu": 1.81, "Nb": 5.44}, "method": "Learned potentials made this structure. NEP89 quenched the two films, and PET-MAD relaxed them, and then, with every mass set to 25 u, melted the middle of the stack at 5000 K, held it at 3200 K for 4.5 ps, cooled it to 1400 K in 9 ps and then to 100 K, and relaxed it. r²SCAN at 500 eV (PAW, Γ point, dipole correction) then relaxed it for up to 12 steps, towards 0.12 eV/Å. Atoms tagged 0 stayed where the potentials put them, and those tagged 2 moved as one body. The undoped stacks' and crystalline oxides' values were calculated beforehand in the DFT code, with the same PAW files. A threshold shift is the vacuum step of a blank, which is the same stack with a layer of HfO₂, less this stack's.", "check_against_measurements": "This method missed its check: for six elements, differences between mean shifts were 0.32 V off, where 0.25 was allowed and predicting no change gives 0.44. That supports a large change's direction, and not its size. The other quantities are unchecked. No measured shift was compared for Lu. No measured shift was compared for Nb.", "limits": "There is no silicon channel, gate metal or fixed charge, and the layer was put at the interface by hand. The potentials have no explicit long-range electrostatics. PET-MAD's energies favour large dipoles more than r²SCAN's do, so it probably exaggerates differences between layers. The slab's free faces can set its gap. The melt's height is fixed by an assumed volume for each oxide, which the added thickness mostly repeats.", "note": "This is one small glass. Its step scatters from glass to glass by 0.6 to 1.2 V, depending on the layer, so only the mean of many is a prediction. A state's shares are as the DFT code divides it among the atoms, and another division would give other shares.", "zero_of_the_shifts": "The blank only adds HfO₂ to HfO₂, which should shift nothing, yet its vacuum step lies 0.26 ± 0.05 V from that of the stack with no layer, for an unknown cause. So the zero of these shifts is unsure by about that much, and those from the blank were mostly more negative than the measured ones. This layer's mean shift is negative from the blank and positive from the stack with no layer, so the calculation doesn't show which way it moves a threshold.", "threshold_shift_of_all_cells_V": {"mean": -0.07, "standard_error": 0.066, "cells": 128, "mean_from_the_stack_with_no_layer": 0.194}, "r2SCAN": {"vacuum_step_hafnia_less_silica_eV": -2.455, "slab_gap_eV": 2.241, "highest_filled_state_shares": {"Si": 0.04, "O": 0.91, "Hf": 0.0, "Nb": 0.0, "Lu": 0.05}, "lowest_empty_state_shares": {"Si": 0.0, "O": 0.32, "Hf": 0.03, "Nb": 0.65, "Lu": 0.0}, "threshold_shift_V": 0.373, "largest_force_left_eV_per_angstrom": 0.082, "dopants": {"Lu": {"effective_coordination_number": 3.76, "oxygen_bond_angstrom": 2.109, "share_of_its_oxygens_on_Si": 0.75, "share_of_its_oxygens_on_Hf": 0.0}, "Nb": {"effective_coordination_number": 4.94, "oxygen_bond_angstrom": 1.939, "share_of_its_oxygens_on_Si": 0.32, "share_of_its_oxygens_on_Hf": 0.64}}, "Si_O_Si_bridges": 38, "oxygens_on_one_Si": 20, "O_O_bonds": 0}, "structure_from_the_learned_potentials": {"cell_angstrom": [10.5, 10.5, 30.0], "elements": "Si Si Si O O Si O Si O O O O O Si O Si O Si O O O Si O O Si O O O O O Si Si Si O Si Si O Si O O O O Si O Si O O O O O Si Si O O O Si Si O O O Si O O Si O O O O O O O O Hf O O O Hf O O O O O O O O O O O Hf Hf O O O O Hf O Hf Hf Hf Hf Hf O O O O Hf O Hf O Hf Hf O O O O Hf O O Hf O Hf Hf Hf O O Hf Hf O Hf Hf O O O O Hf O O O O O O O O O O Nb Nb O O O O O Nb O O O O O Lu O O Nb Lu O Nb Nb O O O O", "tags": "10000010011110101010001000001111110011000001101000111111111011110110100012221221221222211111122111212121121212221121112221122111221221211122122111111111111111111111111111", "positions_angstrom": [[4.306, 6.048, 11.931], [4.351, 6.326, 9.017], [2.448, 8.462, 8.168], [2.838, 4.144, 6.328], [7.627, 9.33, 5.47], [5.653, 1.527, 7.917], [5.129, 0.904, 9.28], [7.677, 0.293, 6.165], [6.146, 0.677, 6.598], [2.282, 9.203, 18.499], [8.12, 7.659, 12.542], [3.726, 6.437, 10.486], [3.502, 6.801, 13.087], [7.079, 5.138, 6.27], [9.224, 8.892, 14.454], [1.261, 4.443, 6.578], [1.844, 4.112, 10.7], [0.442, 7.311, 6.519], [6.881, 9.84, 13.419], [1.574, 8.473, 6.785], [0.241, 3.421, 5.777], [9.214, 2.897, 6.093], [7.717, 5.03, 11.902], [8.537, 1.519, 5.434], [8.112, 7.9, 6.1], [5.745, 7.101, 8.859], [7.882, 7.853, 7.721], [10.353, 6.924, 7.97], [0.316, 6.194, 10.278], [9.749, 3.935, 10.415], [0.12, 7.57, 9.455], [9.827, 10.268, 10.694], [7.379, 6.57, 11.66], [1.533, 7.384, 14.667], [7.291, 6.694, 8.71], [4.309, 4.074, 7.006], [7.698, 6.494, 18.508], [1.432, 9.408, 17.11], [3.362, 9.729, 8.516], [4.557, 2.524, 7.319], [8.149, 4.062, 5.709], [8.451, 0.153, 7.582], [8.473, 1.536, 8.451], [9.688, 8.8, 9.985], [5.276, 9.756, 13.508], [7.405, 5.312, 7.862], [1.528, 8.328, 9.488], [3.285, 7.091, 8.082], [7.002, 2.208, 8.521], [9.685, 7.836, 5.666], [8.328, 9.163, 13.173], [9.099, 4.239, 11.89], [7.943, 6.769, 10.146], [4.146, 4.405, 12.0], [0.442, 1.928, 12.928], [1.537, 0.979, 12.324], [7.6, 0.105, 17.377], [9.189, 0.99, 9.832], [4.724, 0.297, 14.681], [4.376, 4.826, 8.441], [2.73, 3.602, 11.949], [5.806, 6.628, 11.926], [2.79, 1.927, 11.678], [0.603, 4.656, 9.797], [0.984, 4.418, 8.198], [4.95, 8.461, 14.535], [4.569, 9.77, 12.093], [9.368, 2.627, 7.691], [8.536, 5.833, 15.912], [7.318, 6.586, 5.536], [1.026, 5.926, 5.94], [5.529, 4.662, 6.081], [3.86, 7.884, 19.027], [3.793, 6.301, 22.744], [6.28, 1.054, 24.503], [3.793, 9.8, 22.745], [6.123, 2.73, 20.482], [6.322, 6.301, 22.546], [1.075, 6.297, 22.567], [5.083, 4.58, 20.904], [6.279, 4.552, 24.5], [3.481, 1.047, 24.564], [8.925, 3.596, 17.962], [8.72, 8.048, 24.566], [1.035, 4.547, 24.523], [6.28, 8.057, 24.496], [9.05, 2.794, 22.751], [7.724, 1.734, 20.015], [6.336, 9.693, 20.317], [2.731, 0.876, 15.288], [5.148, 8.049, 20.817], [10.353, 4.464, 20.939], [3.956, 0.853, 17.045], [6.322, 9.808, 22.542], [2.332, 6.298, 24.146], [3.192, 3.817, 17.338], [1.112, 6.156, 20.357], [9.19, 3.071, 19.954], [10.167, 1.045, 23.046], [10.35, 2.114, 16.962], [7.573, 9.799, 24.131], [3.721, 5.625, 15.396], [1.077, 9.799, 22.565], [10.282, 6.452, 18.967], [2.385, 4.298, 20.446], [2.332, 2.796, 24.146], [10.453, 9.795, 19.306], [10.164, 4.545, 23.049], [5.138, 6.223, 18.982], [7.573, 6.298, 24.133], [2.332, 9.798, 24.147], [9.049, 9.796, 22.749], [10.43, 7.985, 20.956], [2.541, 6.254, 18.832], [6.324, 2.797, 22.543], [1.536, 2.438, 20.573], [2.402, 0.669, 20.495], [7.7, 7.992, 20.585], [7.572, 2.795, 24.132], [3.48, 8.048, 24.562], [4.911, 4.55, 23.027], [3.805, 4.706, 19.119], [6.596, 6.232, 20.387], [1.077, 2.792, 22.564], [3.795, 2.799, 22.747], [9.234, 8.116, 19.229], [4.978, 9.551, 16.51], [2.616, 9.328, 15.89], [4.91, 8.052, 23.025], [4.912, 1.05, 23.026], [4.154, 7.753, 16.913], [1.036, 8.049, 24.523], [8.719, 4.545, 24.564], [6.942, 9.5, 16.406], [10.166, 8.048, 23.048], [7.546, 4.375, 20.231], [2.436, 7.991, 20.65], [1.348, 2.434, 15.452], [1.036, 1.05, 24.523], [8.722, 1.044, 24.565], [10.281, 1.492, 20.962], [9.05, 6.297, 22.754], [3.479, 4.549, 24.561], [5.303, 0.92, 20.916], [0.53, 2.651, 18.834], [7.82, 5.015, 17.323], [4.972, 2.501, 16.984], [6.199, 4.122, 16.88], [0.845, 4.89, 15.527], [9.352, 3.008, 15.456], [2.118, 3.858, 13.455], [6.484, 1.349, 17.288], [10.4, 3.407, 13.995], [10.176, 5.019, 12.907], [3.985, 2.697, 15.28], [4.83, 2.867, 18.906], [9.079, 10.13, 12.104], [5.153, 9.465, 18.661], [10.063, 7.27, 15.328], [0.162, 8.418, 17.019], [9.017, 0.728, 17.037], [1.382, 9.573, 20.43], [3.724, 0.064, 10.352], [2.168, 0.138, 13.523], [3.304, 7.408, 14.905], [2.545, 4.194, 15.499], [0.947, 0.141, 11.046], [7.779, 9.794, 18.808], [8.83, 3.005, 12.883], [1.172, 0.489, 16.835]]}, "structure_after_r2SCAN": {"cell_angstrom": [10.5, 10.5, 30.0], "elements": "Si Si Si O O Si O Si O O O O O Si O Si O Si O O O Si O O Si O O O O O Si Si Si O Si Si O Si O O O O Si O Si O O O O O Si Si O O O Si Si O O O Si O O Si O O O O O O O O Hf O O O Hf O O O O O O O O O O O Hf Hf O O O O Hf O Hf Hf Hf Hf Hf O O O O Hf O Hf O Hf Hf O O O O Hf O O Hf O Hf Hf Hf O O Hf Hf O Hf Hf O O O O Hf O O O O O O O O O O Nb Nb O O O O O Nb O O O O O Lu O O Nb Lu O Nb Nb O O O O", "tags": "10000010011110101010001000001111110011000001101000111111111011110110100012221221221222211111122111212121121212221121112221122111221221211122122111111111111111111111111111", "positions_angstrom": [[4.356, 5.742, 11.856], [4.351, 6.326, 9.017], [2.448, 8.462, 8.168], [2.838, 4.144, 6.328], [7.627, 9.33, 5.47], [5.653, 1.527, 7.917], [5.17, 0.868, 9.288], [7.677, 0.293, 6.165], [6.146, 0.677, 6.598], [2.112, 8.423, 18.33], [8.21, 7.317, 12.647], [3.749, 6.326, 10.495], [3.478, 6.316, 13.047], [7.079, 5.138, 6.27], [9.424, 8.656, 14.347], [1.261, 4.443, 6.578], [1.868, 3.99, 10.685], [0.442, 7.311, 6.519], [6.912, 9.428, 13.552], [1.574, 8.473, 6.785], [0.241, 3.421, 5.777], [9.214, 2.897, 6.093], [7.74, 4.806, 11.823], [8.537, 1.519, 5.434], [8.112, 7.9, 6.1], [5.745, 7.101, 8.859], [7.882, 7.853, 7.721], [10.353, 6.924, 7.97], [0.331, 6.124, 10.284], [9.822, 3.823, 10.447], [0.143, 7.508, 9.455], [9.716, 10.154, 10.641], [7.402, 6.349, 11.652], [1.503, 6.673, 14.613], [7.291, 6.694, 8.71], [4.309, 4.074, 7.006], [7.568, 5.572, 18.348], [1.282, 8.662, 16.919], [3.362, 9.729, 8.516], [4.557, 2.524, 7.319], [8.149, 4.062, 5.709], [8.451, 0.153, 7.582], [8.473, 1.536, 8.451], [9.638, 8.703, 9.906], [5.304, 9.284, 13.532], [7.405, 5.312, 7.862], [1.546, 8.274, 9.499], [3.285, 7.091, 8.082], [7.002, 2.208, 8.521], [9.685, 7.836, 5.666], [8.387, 8.895, 13.17], [9.13, 4.047, 11.911], [7.925, 6.695, 10.162], [4.211, 4.096, 11.842], [0.433, 1.63, 12.905], [1.507, 0.725, 12.208], [7.494, -0.692, 17.303], [9.111, 0.94, 9.851], [4.688, -0.233, 14.724], [4.376, 4.826, 8.441], [2.758, 3.354, 11.864], [5.832, 6.379, 11.945], [2.752, 1.687, 11.557], [0.632, 4.587, 9.8], [0.984, 4.418, 8.198], [4.908, 7.942, 14.472], [4.704, 9.414, 12.076], [9.368, 2.627, 7.691], [8.476, 5.227, 15.693], [7.318, 6.586, 5.536], [1.026, 5.926, 5.94], [5.529, 4.662, 6.081], [3.725, 7.113, 18.888], [3.653, 5.446, 22.628], [6.141, 0.2, 24.387], [3.654, 8.946, 22.629], [6.0, 1.894, 20.361], [6.183, 5.447, 22.43], [0.936, 5.442, 22.451], [4.947, 3.755, 20.791], [6.14, 3.698, 24.384], [3.341, 0.193, 24.447], [8.852, 2.892, 17.866], [8.58, 7.194, 24.45], [0.895, 3.693, 24.407], [6.14, 7.203, 24.38], [8.91, 1.94, 22.635], [7.587, 0.915, 19.844], [6.202, 8.864, 20.218], [2.588, 0.257, 15.19], [5.005, 7.222, 20.707], [10.236, 3.607, 20.822], [3.739, 0.234, 16.988], [6.182, 8.954, 22.426], [2.192, 5.444, 24.03], [3.186, 3.11, 17.215], [0.978, 5.33, 20.226], [9.043, 2.26, 19.819], [10.028, 0.191, 22.93], [10.227, 1.397, 16.843], [7.433, 8.945, 24.015], [3.682, 5.03, 15.38], [0.937, 8.945, 22.449], [10.164, 5.619, 18.835], [2.252, 3.46, 20.324], [2.192, 1.942, 24.03], [10.281, 8.937, 19.152], [10.025, 3.691, 22.933], [5.01, 5.436, 18.848], [7.433, 5.444, 24.017], [2.192, 8.944, 24.031], [8.91, 8.942, 22.633], [10.276, 7.144, 20.831], [2.424, 5.461, 18.74], [6.185, 1.943, 22.427], [1.385, 1.613, 20.458], [2.254, -0.151, 20.367], [7.556, 7.113, 20.435], [7.433, 1.941, 24.016], [3.34, 7.194, 24.446], [4.772, 3.696, 22.911], [3.69, 3.92, 19.031], [6.459, 5.374, 20.256], [0.937, 1.938, 22.448], [3.656, 1.945, 22.631], [9.087, 7.258, 19.094], [4.913, 8.962, 16.482], [2.529, 8.686, 15.73], [4.77, 7.198, 22.909], [4.773, 0.196, 22.91], [4.066, 7.124, 16.828], [0.896, 7.195, 24.407], [8.579, 3.691, 24.448], [6.872, 8.662, 16.348], [10.026, 7.194, 22.932], [7.434, 3.535, 20.22], [2.276, 7.21, 20.517], [1.242, 1.841, 15.395], [0.897, 0.195, 24.407], [8.583, 0.19, 24.449], [10.144, 0.632, 20.841], [8.91, 5.443, 22.638], [3.339, 3.695, 24.445], [5.172, 0.098, 20.809], [0.407, 1.819, 18.715], [7.79, 4.251, 17.03], [4.859, 1.786, 16.81], [6.202, 3.281, 16.61], [0.756, 4.254, 15.478], [9.188, 2.408, 15.392], [2.175, 3.5, 13.389], [6.26, 0.428, 17.172], [10.296, 2.996, 14.046], [10.103, 4.77, 13.072], [3.826, 2.068, 15.132], [4.818, 2.149, 18.738], [8.933, 9.911, 12.03], [4.991, 8.738, 18.614], [9.929, 6.687, 14.866], [0.054, 7.642, 16.758], [8.858, 0.048, 16.994], [1.209, 8.765, 20.282], [3.865, -0.097, 10.385], [2.196, -0.214, 13.299], [3.266, 6.834, 14.859], [2.501, 3.617, 15.391], [0.822, -0.023, 10.956], [7.658, 8.978, 18.727], [8.816, 2.741, 12.796], [0.996, -0.249, 16.646]]}, "run_times": ["melt and quench of 2 cells with the learned potential PET-MAD, 64 runs (170 atoms): 2,197 to 5,024 s each on 4 vCPUs (AMD EPYC, Intel Xeon).", "r²SCAN relaxation, 128 runs (170 atoms): 110 to 1,292 s each on 16 vCPUs (AMD EPYC, Intel Xeon).", "HSE06 single point, 4 runs (170 atoms): 473 to 808 s each on 16 vCPUs (AMD EPYC, Intel Xeon)."]}